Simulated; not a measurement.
{"formula": "AsPS3", "space_group": "Ima2", "property": "band gap", "method": {"name": "HSE06, without phonons or spin–orbit coupling, but for the values that name the coupling", "program": "dft", "known_error": "In our tests on 150 semiconductors to which it gave 1 to 4 eV, HSE06 missed the measured gap by 0.3 eV on average, and was up to about 1 eV too narrow in ionic ones."}, "notes": ["Coordinates of k are in the reciprocal axes of the conventional cell."], "values": {"band_gap_eV": 2.4, "gap_type": "indirect", "valence_top_at": "Γ", "conduction_bottom_at": "zone-boundary point k = (1, 0, 0)", "least_direct_gap_eV": 2.44, "least_direct_gap_at": "zone-boundary point k = (1, 0, 0)", "band_gap_with_spin_orbit_eV": 2.4}, "structure": {"cell": {"a": 13.107, "b": 6.995, "c": 7.409}, "sites": [["As", "4b", 0.25, 0.0749, 0], ["P", "4b", 0.25, 0.0968, 0.4075], ["S", "4b", 0.25, 0.6023, 0.0879], ["S", "8c", 0.1278, 0.095, 0.2215]], "relaxed_in": "r²SCAN+rVV10", "starting_structure": "a calculated one from the Alexandria database"}, "ground_state": {"method": "r²SCAN+rVV10", "program": "dft", "energy_above_hull_meV_per_atom": 155, "band_gap_eV": 1.8, "magnetic_order": "none"}, "notes_on_the_results": {"notes": ["Spin–orbit coupling doesn't change the gap in r²SCAN on this structure, and so is taken not to change HSE06's."]}, "run_times": {"this_property": ["HSE06 single point with band energies (10 atoms, 32 k-points, bands at 3 k-points): 19 s on 16 vCPUs (AMD EPYC).", "r²SCAN single point, 2 runs (10 atoms): 11 s (32 k-points) and 21 s (135 k-points) on 4 vCPUs (AMD EPYC).", "r²SCAN single point with band energies, 2 runs (10 atoms, 32 k-points): 10 s (bands at 8 k-points) and 18 s (bands at 46 k-points) on 4 vCPUs (AMD EPYC).", "r²SCAN+SOC single point with band energies (10 atoms, 32 k-points, with a search for the band edges over many further k-points): 31 s on 16 vCPUs (AMD EPYC).", "Together these used 17 vCPU-minutes.", "Of these, the runs added for a study of the band edges with spin–orbit coupling (methods run: r²SCAN, r²SCAN+SOC) used 12 vCPU-minutes.", "A calculation may also rest on runs that weren't added for it."]}}